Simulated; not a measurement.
{"formula": "Ho3Pd2Ga9", "space_group": "Immm", "property": "plasma frequency and Fermi velocity", "method": {"name": "r²SCAN", "program": "Our DFT code and BoltzTraP2 26.3.1", "known_error": "In our tests on 28 metals, its plasma frequencies missed the measured ones by 13% in the median and were mostly too high, most of all in the magnets Fe and FeSn, at 1.7 and 2.6 times the measured."}, "notes": ["BoltzTraP2 interpolated the bands from 1031 irreducible k-points. The sums over the Fermi surface are at 300 K, without spin–orbit coupling. The plasma frequency is Drude's, unscreened. All electrons are taken to have one mean free path λ, which isn't calculated. Correlations that make electrons heavier are left out.", "The remaining notes are on the crystal's structure and ground state.", "Ho is calculated as trivalent, with its 4f electrons held in the core, so their moment and levels are left out. Its PAW file is pslibrary's, regenerated with an added f projector that was set by agreement with VASP."], "structure": {"cell": {"a": 4.237, "b": 9.408, "c": 12.438}, "sites": [["Ho", "2a", 0, 0, 0], ["Ho", "4i", 0, 0, 0.3023], ["Pd", "4h", 0, 0.1877, 0.5], ["Ga", "2d", 0.5, 0, 0.5], ["Ga", "8l", 0, 0.2811, 0.1382], ["Ga", "8l", 0, 0.3674, 0.3435]], "relaxed_in": "r²SCAN", "starting_structure": "a calculated one from the Materials Project"}, "values": {"plasma_frequency_eV": 2.8, "rms_fermi_velocity_1e5_m_per_s": 5.65, "resistivity_times_mean_free_path_1e-16_ohm_m2": 39.0, "lowest_plasma_frequency_eV": 2.55, "highest_plasma_frequency_eV": 3.11, "resistivity_times_mean_free_path_along_best_axis_1e-16_ohm_m2": 32.4, "resistivity_times_mean_free_path_along_worst_axis_1e-16_ohm_m2": 45.5}, "ground_state": {"method": "r²SCAN", "program": "our DFT code", "energy_above_hull_meV_per_atom": 0, "magnetic_order_without_4f_moments": "none"}, "notes_on_the_results": {"notes": ["The plasma frequency is 3.11 eV along a, 2.71 along c and 2.55 along b, with a root mean square of 2.80. On their own k-mesh, these sums have 0.17 states per eV and atom at the Fermi level.", "The resistivity times λ is 32.4 × 10⁻¹⁶ Ω m² along a, 41.7 along b and 45.5 along c, with a harmonic mean of 39.0."]}, "run_times": {"this_property": ["Our DFT code, r²SCAN single point with band energies, 7 runs (14 atoms, 288 k-points): from 15 s (bands at 54 k-points) to 60 s (bands at 1,031 k-points) on 16 vCPUs (AMD EPYC), summing to 3.6 min.", "BoltzTraP2, band interpolation and Boltzmann transport, 4 runs (14 atoms, 6 bands): from 2 s (54 irreducible k-points) to 9 s (1,031 irreducible k-points) on 4 vCPUs (AMD EPYC), summing to 18 s.", "Together these used 58 vCPU-minutes."]}}